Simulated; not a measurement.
{"formula": "Mg16ZrAl12", "space_group": "R3m", "property": "orbital make-up of the electronic states", "method": {"name": "r²SCAN, with Löwdin's projections of the states", "program": "our DFT code", "known_error": "In our tests on 61 crystals, our DFT code and VASP agreed within 0.05 eV on a centre and 1 point on a share nine times in ten, but another choice of orbitals often changes a share by 10 to 60% of itself, and typically moves a centre by 0.1 eV, or by 0.3 for an early metal's d and 0.7 for a metal's p."}, "notes": ["Our DFT code projects the states on free atoms' orbitals, made orthogonal by Löwdin's method, and our own script averages over energy, so counts and shares are approximate.", "A shell's centre is the mean energy of the middle 80% of its filled states, over all its element's atoms, and its marks are the means around their 10% and 90% points. Its count includes its share of the bonds, so a formally empty shell has one too.", "Energies are from the Fermi level, and states are counted down to −17 eV. A shell may have gaps between its marks, so its centre is a mean and needn't be a level. Weight in a distant band can pull a mark far out, and the centre too.", "Densities of states are of both spins, and are converged to about 5%, except beside narrow peaks and in dips. Those at the Fermi level are averaged over about 0.1 eV, so beside a steep edge they take in its tail."], "caution": "Some of these results are doubtful; see the notes after them.", "structure": {"cell": {"a": 14.95, "c": 8.775}, "sites": [["Mg", "3a", 0, 0, 0], ["Mg", "9b", 0.1086, 0.8914, 0.4938], ["Mg", "9b", 0.1133, 0.8867, 0.8795], ["Mg", "9b", 0.199, 0.801, 0.1144], ["Mg", "18c", 0.0327, 0.3604, 0.359], ["Zr", "3a", 0, 0, 0.3676], ["Al", "9b", 0.2119, 0.7881, 0.595], ["Al", "9b", 0.2728, 0.7272, 0.35], ["Al", "18c", 0.0013, 0.1799, 0.1845]], "relaxed_in": "r²SCAN", "starting_structure": "a calculated one from the Materials Project"}, "values": {"filled_shells": {"Zr 4d": {"electrons_per_atom": 3.5, "centre_eV": -1.84, "lower_mark_eV": -4.8, "upper_mark_eV": -0.3}, "Al 3p": {"electrons_per_atom": 3.0, "centre_eV": -3.3, "lower_mark_eV": -6.6, "upper_mark_eV": -1.0}}, "states_at_the_fermi_level_per_eV_per_atom": 0.36, "mean_states_per_eV_per_atom_in_ranges_from_the_fermi_level": {"−1.5 to 0 eV": 0.34, "−0.3 to 0 eV": 0.3, "0 to 0.3 eV": 0.43, "0 to 1.5 eV": 0.46}, "shares_at_the_fermi_level_percent": {"Al 3p": 34, "Zr 4d": 12, "the rest": 54}, "states_at_the_fermi_level_per_eV_per_atom_of_its_element": {"Zr 4d": 1.25, "Al 3p": 0.3}}, "ground_state": {"method": "r²SCAN", "program": "our DFT code", "energy_above_hull_meV_per_atom": 36, "magnetic_order": "none"}, "notes_on_the_results": {"notes": ["Within 1.5 eV of the Fermi level the density of states, per eV and atom and averaged over about 0.1 eV, is highest (0.51) at +1.10 eV. Within 1.5 eV of the Fermi level it is lowest (0.26) at −0.70 eV.", "The rest of the states lies in shells that aren't named, such as most elements' outer s, or in no orbital, as between the atoms. At the Fermi level it is so large that the named shells are a poor description. Most metals' empty p shells aren't projected on, so their neighbours' counts and shares take in part of that weight.", "The remaining notes are on the crystal's structure and ground state.", "Learned potentials relaxed some other structures of this formula and put them higher, and DFT didn't calculate them, so one may still be lower."]}, "run_times": {"this_property": ["Our DFT code, r²SCAN single point with density of states (29 atoms, 5×5×5 k-mesh, 9×9×9 k-mesh for the density of states): 96 s on 16 vCPUs (AMD EPYC)."]}}